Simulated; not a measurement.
{"formula": "Zn2Ga5", "space_group": "R-3m", "property": "relaxed structure and formation energy", "method": {"name": "r²SCAN", "program": "dft", "known_error": "On alloys and other crystals with few anions or none in our tests, it missed measured formation enthalpies by 0.05 eV per atom and volumes by 1.5% on average. Its competing phases and elements may have used any of our builds. Put on one zero, their energies agreed within 0.13 meV per atom in nine of ten, but about one magnetic run in fifty ended in another state."}, "notes": ["DFT took every step of the relaxation. No distortion of lower symmetry was looked for, except any that an order of spins or orbitals brings, so the crystal may be unstable against one.", "The hull is built from a list of measured and predicted phases of these elements, in the same method. Most of those were relaxed by a learned potential and then loosely by DFT, which in a few left the potential's cell as it was.", "The states at the Fermi level are averaged over about 0.1 eV.", "A label such as Ga1 counts that element's sites, in the structure's order.", "The formation energy is relative to hcp Zn and α-Ga."], "caution": "Some of these results are doubtful; see the notes after them.", "values": {"formation_energy_eV_per_atom": 0.105, "energy_above_hull_meV_per_atom": 105, "cohesive_energy_eV_per_atom": 2.34, "band_gap_eV": 0.0, "states_at_fermi_level_per_eV_per_atom": 0.34, "unenhanced_sommerfeld_coefficient_mJ_per_K2_per_mol_of_atoms": 0.8, "density_g_per_cm3": 6.32, "volume_Å3_per_atom": 18.0, "magnetic_order": "none", "dimensions_of_bonding": 3, "is_polar": false, "nearest_neighbours_Å": {"Zn–Zn": 2.51, "Zn–Ga": 2.62, "Ga–Ga": 2.68}, "neighbours": {"Zn": "3 Zn at 2.51 Å and 7 Ga (3 at 2.62, 1 at 2.66 and 3 at 3.12 Å)", "Ga1": "6 Ga at 2.68 Å [octahedron, angles 82 to 98°]", "Ga2": "1 Zn at 2.66 Å and 6 Ga (3 at 2.68 and 3 at 2.78 Å)", "Ga3": "6 Zn (3 at 2.62 and 3 at 3.12 Å) and 4 Ga (3 at 2.78 and 1 at 3.21 Å)"}, "lowest_mixture_of_other_formulas": [{"formula": "Ga", "share_of_atoms": 0.714}, {"formula": "Zn", "share_of_atoms": 0.286}], "energy_above_that_mixture_meV_per_atom": 105}, "structure": {"cell": {"a": 4.061, "c": 26.474}, "sites": [["Zn", "6c", 0, 0, 0.1835], ["Ga", "3a", 0, 0, 0], ["Ga", "6c", 0, 0, 0.284], ["Ga", "6c", 0, 0, 0.4393]], "relaxed_in": "r²SCAN", "before_relaxation": {"source": "a calculated one from the Alexandria database", "space_group": "R-3m", "cell": {"a": 4.818, "c": 19.12}, "sites": [["Zn", "6c", 0, 0, 0.1427], ["Ga", "3a", 0, 0, 0], ["Ga", "6c", 0, 0, 0.2848], ["Ga", "6c", 0, 0, 0.4278]]}}, "notes_on_the_results": {"notes": ["The crystal's relaxation moved far from the starting structure.", "Started from a learned potential's guess instead, DFT relaxes the crystal into another form, which isn't clearly lower.", "Another structure of this formula, one built by analogy with a form of Mg₂Ga₅, in space group I4/mmm, lies 25 meV per atom below the crystal. That structure has a formation energy of 0.081 eV per atom and 17.6 Å³ per atom, and is listed with 14 atoms in its primitive cell. On its own mesh of k-points, that structure's gap is zero in r²SCAN.", "No moments survive from a start with parallel spins."]}, "run_times": {"relaxation_and_ground_state": ["The learned potential PET-MAD, first guess at the structure, which DFT may not use (7 atoms): 12 s on 4 vCPUs (Intel Xeon).", "r²SCAN single point, 8 runs (7 atoms): from 6 s (100 k-points, spin-polarised) to 20 s (722 k-points) on 4 vCPUs (Intel Xeon), summing to 1.8 min.", "r²SCAN relaxation, 6 runs (7 atoms): from 6 s (196 k-points, 2 steps) to 62 s (320 k-points, 19 steps) on 4 vCPUs (Intel Xeon), summing to 2.4 min.", "r²SCAN relaxation, 2 runs (7 atoms): 9 s (784 k-points, 4 steps) and 18 s (722 k-points, 9 steps) on 16 vCPUs (Intel Xeon).", "r²SCAN single point with band energies (7 atoms, 432 k-points, bands at 208 k-points): 13 s on 4 vCPUs (Intel Xeon).", "Together these used 26 vCPU-minutes."]}}